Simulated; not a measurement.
{"formula": "La2CoRu2", "space_group": "Immm", "property": "orbital make-up of the electronic states", "method": {"name": "r²SCAN, with Löwdin's projections of the states", "program": "our DFT code", "known_error": "In our tests on 61 crystals, our DFT code and VASP agreed within 0.05 eV on a centre and 1 point on a share nine times in ten, but another choice of orbitals often changes a share by 10 to 60% of itself, and typically moves a centre by 0.1 eV, or by 0.3 for an early metal's d and 0.7 for a metal's p."}, "notes": ["Our DFT code projects the states on free atoms' orbitals, made orthogonal by Löwdin's method, and our own script averages over energy, so counts and shares are approximate.", "A shell's centre is the mean energy of the middle 80% of its filled states, over all its element's atoms, and its marks are the means around their 10% and 90% points. Its count includes its share of the bonds, so a formally empty shell has one too.", "Energies are from the Fermi level, and states are counted down to −12 eV, or −17 for La 5d. A shell may have gaps between its marks, so its centre is a mean and needn't be a level. Weight in a distant band can pull a mark far out, and the centre too.", "Densities of states are of both spins, and are converged to about 5%, except beside narrow peaks and in dips. Those at the Fermi level are averaged over about 0.1 eV, so beside a steep edge they take in its tail.", "The rest of the states lies in shells that aren't named, such as most elements' outer s, or in no orbital, as between the atoms. Most metals' empty p shells aren't projected on, so their neighbours' counts and shares take in part of that weight.", "The d shell of La is wide enough to take in part of the neighbours' states, so its weight in the filled states and at the Fermi level can be too high.", "The f shell of La is empty in the free atom, so its count is mixed in from other states, and its weight in the filled states and at the Fermi level depends much on the projection.", "The remaining notes are on the crystal's structure and ground state.", "r²SCAN puts the magnetic metals Cr, Fe and Co too low in energy beside many of their compounds, so one that has been made can seem unstable, most of all where that element is among its competing phases.", "r²SCAN can give a metal moments that are too large, or that the real one lacks, and can choose the wrong order."], "values": {"filled_shells": {"La 5d": {"electrons_per_atom": 2.2, "centre_eV": -2.18, "lower_mark_eV": -4.0, "upper_mark_eV": -0.5}, "La 4f": {"electrons_per_atom": 0.2, "centre_eV": -1.59, "lower_mark_eV": -3.1, "upper_mark_eV": -0.4}, "Co 3d": {"electrons_per_atom": 7.6, "centre_eV": -2.84, "lower_mark_eV": -4.3, "upper_mark_eV": -0.9}, "Ru 4d": {"electrons_per_atom": 7.4, "centre_eV": -1.99, "lower_mark_eV": -3.6, "upper_mark_eV": -0.7}}, "states_at_the_fermi_level_per_eV_per_atom": 0.75, "mean_states_per_eV_per_atom_in_ranges_from_the_fermi_level": {"−1.5 to 0 eV": 1.16, "−0.3 to 0 eV": 0.75, "0 to 0.3 eV": 0.69, "0 to 1.5 eV": 0.97}, "shares_at_the_fermi_level_percent": {"Ru 4d": 32, "Co 3d": 26, "La 5d": 26, "La 4f": 3, "the rest": 14}, "states_at_the_fermi_level_per_eV_per_atom_of_its_element": {"La 5d": 0.49, "La 4f": 0.053, "Co 3d": 0.98, "Ru 4d": 0.6}}, "structure": {"cell": {"a": 3.968, "b": 5.989, "c": 8.859}, "sites": [["La", "4i", 0, 0, 0.3025], ["Co", "2b", 0, 0.5, 0.5], ["Ru", "4g", 0, 0.2463, 0]], "relaxed_in": "r²SCAN", "starting_structure": "a calculated one from the Alexandria database"}, "ground_state": {"method": "r²SCAN", "program": "our DFT code", "energy_above_hull_meV_per_atom": 86, "magnetic_order": "ferromagnetic"}, "notes_on_the_results": {"notes": ["Within 1.5 eV of the Fermi level the density of states, per eV and atom and averaged over about 0.1 eV, is highest (1.69) at −1.35 eV. Within 1.5 eV of the Fermi level it is lowest (0.67) at +0.20 eV."]}, "run_times": {"this_property": ["Our DFT code, r²SCAN single point with density of states (5 atoms, 11×11×11 k-mesh, 20×20×20 k-mesh for the density of states, spin-polarised): 86 s on 16 vCPUs (AMD EPYC)."]}}